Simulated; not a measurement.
{"formula": "ScNi4Ga", "space_group": "F-43m", "property": "Bader charges", "method": {"name": "r²SCAN, with Bader's analysis of the density", "program": "our DFT code", "known_error": "In our tests on over 100 crystals, our DFT code's and VASP's mean charges of an element differed by 0.01 e in the median, and by about 0.3 e at most, in perchlorates, where our DFT code's match a calculation with all the electrons."}, "notes": ["A Bader charge is not an oxidation state: in a salt it's usually smaller, and in an alloy it also counts how the atoms share the space.", "Our own script averages the atoms' charges, and gives any maximum of the density on a bond between two like atoms of a non-metal or metalloid to those atoms.", "Electrons between the atoms, as in an electride, count as an atom's unless the density has a maximum there."], "caution": "The crystal's structure or ground state is in some doubt; see the notes after the results.", "values": {"mean_charges_e": {"Sc": 1.57, "Ni": -0.43, "Ga": 0.14}, "mean_basin_volumes_Å3": {"Sc": 10.0, "Ni": 12.7, "Ga": 14.6}}, "structure": {"cell": {"a": 6.702}, "sites": [["Sc", "4a", 0, 0, 0], ["Ni", "16e", 0.6242, 0.6242, 0.6242], ["Ga", "4c", 0.25, 0.25, 0.25]], "relaxed_in": "r²SCAN", "starting_structure": "a calculated one from the Alexandria database"}, "ground_state": {"method": "r²SCAN", "program": "our DFT code", "energy_above_hull_meV_per_atom": 19, "magnetic_order": "none"}, "notes_on_the_results": {"notes": ["The remaining notes are on the crystal's structure and ground state.", "Another structure of this formula, one built by analogy with a form of CeNi₄Ga, in space group Cmmm, lies 19 meV per atom below the crystal."]}, "run_times": {"this_property": ["Our DFT code, r²SCAN single point with Bader charges (6 atoms, 11×11×11 k-mesh): 14 s on 4 vCPUs (AMD EPYC)."]}}